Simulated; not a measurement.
{"title": "The residual resistivity of Cu (fcc) with Ti on sites of Cu, 2.9 for each 100 of all its sites", "composition, at.%": {"Cu": 97.1, "Ti": 2.9}, "the perfect crystal": "Cu (fcc), Fm-3m (225)", "series": ["The residual resistivity of Cu (fcc) with Ti on sites of Cu", "The residual resistivity of Cu (fcc) with defects, about 3 for each 100 of all the crystal's sites", "The residual resistivity of metals with Ti on sites of the host, about 3 for each 100 of all the crystal's sites"], "method": "The Kubo–Greenwood formula, summed by our own script on the levels and velocities of plane-wave PAW DFT in VASP 6.6.1, in r²SCAN, PBEsol and LDA, all on structures that PBEsol relaxed at 400 eV on 2×2×2 k-points. Each method has one self-consistent run on each cell, on 8 other inequivalent k-points, at 400 eV, with a Gaussian smearing of 0.1 eV and the PBE PAW datasets Ti_pv and Cu. The runs have no spin, and no moments were tried. A periodic cell conducts perfectly by itself, so each one's conductivity, as a mean over directions, was summed with an added scattering rate η of 0.1 to 0.5 eV (a Lorentzian's half width), and fitted to 1/(ρ + aη) + cη. The result is the cells' mean ρ, and the extrapolation is our own. The atoms are at rest, so it leaves out phonons, as well as grain boundaries, surfaces, spin–orbit coupling and localisation beyond the cell.", "structures found by": "Three supercells of different shapes each had 208 Cu sites. In each, 6 random Cu atoms were replaced by Ti. Each cell was shaken and relaxed on the learned potential PET-MAD, and PBEsol then relaxed its atoms and its cell. The disorder is frozen in, and wasn't annealed. We didn't calculate whether the crystal would hold so much, or would hold it in this form, so a real film may instead have other defects, clusters or a second phase.", "our tests": "We compared about 680 of our results with about 3 defects for each 100 sites, in PBEsol, with the dilute limit by another method and program, which they needn't match exactly. In hosts with ample carriers, about 530 defects with no spin gave a median of 0.99 times that limit, with four fifths between 0.78 and 1.22 times, and all between 0.3 and 2.5. Another 70 weak scatterers, whose limit is under 5 µΩ·cm, gave 0.8 to 2.3 times, and 34 that were run with spin 0.2 to 1.9. In semimetals and other hosts with few carriers, 46 gave 0.1 to 3.3 times. That leaves out the cases that we call unresolved and ten whose guests lay in another place, and no larger amount was compared. The functionals share these errors, so their spread is no bound on them.", "lab check": "This method narrowly passed its lab check on crystals. r²SCAN (or PBEsol, for three with moments) was off by a factor of 1.32 on average, where our limit for passing is 1.35, against the measured residual resistivities of 21 crystals with 2 to 26% of vacancies or solutes. It gave 0.6 to 1.3 times the measured value, but 3.5 times for one nitride whose perfect crystal is unstable. It put in the right order all ten pairs that differ only in amount, and whose measured values differ by over 20%. None had interstitials or exchanged atoms, and none was of NiAl, TiN, Ru, Mo, Rh or Ir.", "results": {"r²SCAN": {"the residual resistivity, in µΩ·cm": 27.8, "the same from each cell alone, µΩ·cm": [35.8, 24.7, 23.0], "the same from η of 0.2 to 0.6 eV, µΩ·cm": 29.7, "the same for the perfect crystal, which should give zero, µΩ·cm": 0.0, "states at the Fermi level, per eV and atom": 0.35, "the perfect crystal's states there": 0.29}, "PBEsol": {"the residual resistivity, in µΩ·cm": 28.4, "the same from each cell alone, µΩ·cm": [36.4, 25.3, 23.4], "the same from η of 0.2 to 0.6 eV, µΩ·cm": 30.2, "the same for the perfect crystal, which should give zero, µΩ·cm": 0.0, "states at the Fermi level, per eV and atom": 0.37, "the perfect crystal's states there": 0.31}, "LDA": {"the residual resistivity, in µΩ·cm": 28.7, "the same from each cell alone, µΩ·cm": [36.8, 25.5, 23.9], "the same from η of 0.2 to 0.6 eV, µΩ·cm": 30.6, "the same for the perfect crystal, which should give zero, µΩ·cm": 0.0, "states at the Fermi level, per eV and atom": 0.37, "the perfect crystal's states there": 0.31}}, "the methods' range, as % of their mean": 3, "the resistivity over the number of defects for each 100 of all the sites, µΩ·cm": {"r²SCAN": 9.6, "PBEsol": 9.8, "LDA": 9.9}, "each element's rough share of the states at the Fermi level within the atoms' spheres, in r²SCAN, %": {"Cu": 84, "Ti": 16}, "the relaxed cells, in PBEsol": {"density, g/cm³": 9.16, "the perfect crystal's density, g/cm³": 9.37, "swelling over the perfect crystal with as many sites, % by volume (unsure by 0.5 points or more)": 1.6, "the largest principal strain of any cell against the perfect crystal, at equal volumes, % (unsure by up to 2 points)": 1.1, "rms move of the atoms from their sites, Å": 0.04, "shortest and typical distance from an atom of the first element to the nearest of the second, Å": {"Ti–Ti": [2.66, 3.96], "Ti–Cu": [2.5, 2.54], "Cu–Cu": [2.47, 2.5]}}, "the first cell": {"vectors, Å": [[3.567, -8.944, 8.942], [3.572, -7.16, -10.738], [12.525, 5.382, -0.001]], "atoms, Å": [["Ti", 14.28, 0.0, -3.58], ["Ti", 10.75, -7.1, 7.11], ["Ti", 3.55, -1.84, -1.81], ["Ti", 10.76, 1.79, 1.81], ["Ti", 3.59, 0.12, 0.0], ["Ti", 3.57, -1.84, 1.81], ["Cu", 16.12, -3.55, -8.92], ["Cu", 16.11, -5.38, -7.11], ["Cu", 16.09, -7.16, -5.35], ["Cu", 14.31, -10.73, -3.58], ["Cu", 16.1, -8.94, -3.57], ["Cu", 17.87, -7.14, -3.57], ["Cu", 14.34, -12.45, -1.77], ["Cu", 16.12, -10.69, -1.79], ["Cu", 17.89, -8.92, -1.78], ["Cu", 10.77, -5.34, -8.94], ["Cu", 12.52, -3.53, -8.93], ["Cu", 14.33, -1.77, -8.93], ["Cu", 8.98, -8.96, -7.12], ["Cu", 10.75, -7.16, -7.12], ["Cu", 12.49, -5.37, -7.12], ["Cu", 14.31, -3.56, -7.13], ["Cu", 8.93, -10.75, -5.37], ["Cu", 10.74, -8.95, -5.34], ["Cu", 12.52, -7.16, -5.34], ["Cu", 14.3, -5.37, -5.36], ["Cu", 16.08, -3.58, -5.34], ["Cu", 8.94, -12.51, -3.59], ["Cu", 10.7, -10.72, -3.57], ["Cu", 12.52, -8.95, -3.56], ["Cu", 14.3, -7.15, -3.57], ["Cu", 16.09, -5.36, -3.58], ["Cu", 8.87, -14.23, -1.78], ["Cu", 10.72, -12.53, -1.78], ["Cu", 12.51, -10.73, -1.79], ["Cu", 14.31, -8.94, -1.79], ["Cu", 16.09, -7.14, -1.79], ["Cu", 14.3, -10.68, 0.01], ["Cu", 16.1, -8.93, 0.0], ["Cu", 17.87, -7.12, 0.0], ["Cu", 5.33, -7.1, -8.89], ["Cu", 7.17, -5.31, -8.88], ["Cu", 8.96, -3.55, -8.93], ["Cu", 5.32, -8.97, -7.11], ["Cu", 7.16, -7.14, -7.15], ["Cu", 8.97, -5.35, -7.14], ["Cu", 10.74, -3.56, -7.15], ["Cu", 12.51, -1.78, -7.16], ["Cu", 14.3, 0.01, -7.14], ["Cu", 5.37, -10.76, -5.34], ["Cu", 7.15, -8.95, -5.39], ["Cu", 8.94, -7.16, -5.37], ["Cu", 10.71, -5.37, -5.35], ["Cu", 12.5, -3.58, -5.36], ["Cu", 14.28, -1.8, -5.37], ["Cu", 7.16, -10.74, -3.58], ["Cu", 8.92, -8.94, -3.59], ["Cu", 10.72, -7.16, -3.58], ["Cu", 12.51, -5.37, -3.58], ["Cu", 14.29, -3.57, -3.57], ["Cu", 7.11, -12.48, -1.78], ["Cu", 8.94, -10.74, -1.78], ["Cu", 10.72, -8.95, -1.79], ["Cu", 12.51, -7.15, -1.79], ["Cu", 14.3, -5.36, -1.8], ["Cu", 16.1, -3.56, -1.8], ["Cu", 7.12, -14.28, 0.02], ["Cu", 8.93, -12.5, 0.02], ["Cu", 10.72, -10.73, 0.0], ["Cu", 12.49, -8.93, -0.02], ["Cu", 14.3, -7.14, -0.02], ["Cu", 16.09, -5.34, -0.01], ["Cu", 12.53, -10.72, 1.77], ["Cu", 14.29, -8.92, 1.76], ["Cu", 16.09, -7.13, 1.76], ["Cu", 3.56, -7.16, -7.13], ["Cu", 5.37, -5.35, -7.15], ["Cu", 7.17, -3.55, -7.14], ["Cu", 5.37, -7.16, -5.38], ["Cu", 7.16, -5.36, -5.37], ["Cu", 8.95, -3.57, -5.37], ["Cu", 10.73, -1.78, -5.38], ["Cu", 12.48, 0.01, -5.4], ["Cu", 5.38, -8.97, -3.59], ["Cu", 7.15, -7.17, -3.59], ["Cu", 8.92, -5.39, -3.58], ["Cu", 10.7, -3.61, -3.58], ["Cu", 12.47, -1.82, -3.58], ["Cu", 5.35, -10.72, -1.79], ["Cu", 7.15, -8.95, -1.8], ["Cu", 8.95, -7.18, -1.79], ["Cu", 10.71, -5.37, -1.8], ["Cu", 12.51, -3.59, -1.79], ["Cu", 14.3, -1.81, -1.78], ["Cu", 7.14, -10.72, 0.01], ["Cu", 8.94, -8.94, 0.0], ["Cu", 10.72, -7.15, 0.0], ["Cu", 12.5, -5.36, -0.02], ["Cu", 14.3, -3.58, 0.0], ["Cu", 7.14, -12.5, 1.79], ["Cu", 8.94, -10.72, 1.79], ["Cu", 10.73, -8.94, 1.78], ["Cu", 12.51, -7.14, 1.77], ["Cu", 14.29, -5.35, 1.77], ["Cu", 16.1, -3.56, 1.77], ["Cu", 12.53, -8.93, 3.55], ["Cu", 14.31, -7.13, 3.54], ["Cu", 16.06, -5.34, 3.53], ["Cu", 3.59, -5.38, -5.4], ["Cu", 5.38, -3.57, -5.38], ["Cu", 7.19, -1.78, -5.4], ["Cu", 3.59, -7.19, -3.59], ["Cu", 5.37, -5.38, -3.6], ["Cu", 7.16, -3.58, -3.59], ["Cu", 8.95, -1.79, -3.6], ["Cu", 10.73, 0.0, -3.59], ["Cu", 12.46, 1.82, -3.59], ["Cu", 5.37, -7.16, -1.8], ["Cu", 7.17, -5.4, -1.8], ["Cu", 8.92, -3.59, -1.8], ["Cu", 10.71, -1.83, -1.81], ["Cu", 12.46, -0.02, -1.78], ["Cu", 5.36, -8.94, -0.01], ["Cu", 7.16, -7.17, 0.0], ["Cu", 8.94, -5.38, 0.0], ["Cu", 10.71, -3.57, -0.01], ["Cu", 12.5, -1.8, -0.01], ["Cu", 14.29, -0.01, -0.02], ["Cu", 5.35, -10.71, 1.77], ["Cu", 7.15, -8.94, 1.79], ["Cu", 8.95, -7.16, 1.79], ["Cu", 10.72, -5.35, 1.78], ["Cu", 12.5, -3.56, 1.77], ["Cu", 14.32, -1.8, 1.77], ["Cu", 7.14, -10.72, 3.59], ["Cu", 8.94, -8.94, 3.57], ["Cu", 10.74, -7.13, 3.57], ["Cu", 12.52, -5.33, 3.55], ["Cu", 14.3, -3.55, 3.55], ["Cu", 12.56, -7.12, 5.32], ["Cu", 14.29, -5.31, 5.35], ["Cu", 16.07, -3.55, 5.34], ["Cu", 17.86, -7.12, 3.54], ["Cu", 3.6, -3.6, -3.63], ["Cu", 5.42, -1.79, -3.62], ["Cu", 7.2, 0.01, -3.63], ["Cu", 3.6, -5.38, -1.79], ["Cu", 5.42, -3.63, -1.81], ["Cu", 7.16, -1.78, -1.81], ["Cu", 8.96, -0.02, -1.8], ["Cu", 10.71, 1.81, -1.78], ["Cu", 12.52, 3.6, -1.81], ["Cu", 3.57, -7.16, -0.02], ["Cu", 5.39, -5.38, 0.01], ["Cu", 7.16, -3.6, -0.01], ["Cu", 8.91, -1.8, -0.01], ["Cu", 10.69, -0.03, -0.01], ["Cu", 12.51, 1.78, -0.02], ["Cu", 5.35, -7.16, 1.77], ["Cu", 7.18, -5.39, 1.78], ["Cu", 8.93, -3.58, 1.78], ["Cu", 10.7, -1.78, 1.78], ["Cu", 12.52, -0.06, 1.78], ["Cu", 5.35, -8.94, 3.57], ["Cu", 7.14, -7.14, 3.55], ["Cu", 8.95, -5.35, 3.56], ["Cu", 10.73, -3.54, 3.55], ["Cu", 12.51, -1.79, 3.58], ["Cu", 14.3, -0.01, 3.58], ["Cu", 5.3, -10.75, 5.31], ["Cu", 7.14, -8.92, 5.35], ["Cu", 8.93, -7.13, 5.31], ["Cu", 10.74, -5.3, 5.32], ["Cu", 12.52, -3.54, 5.36], ["Cu", 14.31, -1.77, 5.36], ["Cu", 12.57, -5.3, 7.15], ["Cu", 14.34, -3.52, 7.15], ["Cu", 1.74, -3.61, -1.79], ["Cu", 5.4, 0.02, -1.84], ["Cu", 3.56, -3.64, 0.0], ["Cu", 5.4, -1.82, 0.0], ["Cu", 7.14, 0.0, 0.01], ["Cu", 8.95, 1.81, 0.01], ["Cu", 10.76, 3.63, -0.01], ["Cu", 3.56, -5.39, 1.8], ["Cu", 5.4, -3.64, 1.8], ["Cu", 7.13, -1.82, 1.81], ["Cu", 8.91, -0.02, 1.8], ["Cu", 3.57, -7.16, 3.57], ["Cu", 5.36, -5.38, 3.58], ["Cu", 7.16, -3.58, 3.58], ["Cu", 8.93, -1.79, 3.59], ["Cu", 10.72, -0.03, 3.62], ["Cu", 5.35, -7.14, 5.35], ["Cu", 7.15, -5.34, 5.34], ["Cu", 8.94, -3.56, 5.37], ["Cu", 10.72, -1.8, 5.4], ["Cu", 5.31, -8.9, 7.11], ["Cu", 7.16, -7.11, 7.1], ["Cu", 8.92, -5.31, 7.14], ["Cu", 1.73, -1.79, 0.01], ["Cu", 5.42, 1.88, 0.02], ["Cu", 1.72, -3.64, 1.8], ["Cu", 5.42, 0.03, 1.84], ["Cu", 3.56, -3.64, 3.61], ["Cu", 3.57, -5.39, 5.38], ["Cu", 3.56, -7.12, 7.16], ["Cu", 7.16, -16.07, -1.78]]}, "run_times": ["relaxations with the learned potential PET-MAD, and not DFT, 4 runs (208 atoms): 31 to 42 s each on 4 vCPUs (AMD EPYC).", "PBEsol relaxation, in VASP, 4 runs (208 atoms): 903 to 5,471 s each on 32 vCPUs (AMD EPYC, Intel Xeon).", "r²SCAN single point with optical matrix elements, in VASP, 6 runs (208 atoms): 2,275 to 6,978 s each on 32 vCPUs (AMD EPYC, Intel Xeon).", "PBEsol single point with optical matrix elements, in VASP, 6 runs (208 atoms): 2,152 to 4,916 s each on 32 vCPUs (AMD EPYC, Intel Xeon).", "LDA single point with optical matrix elements, in VASP, 6 runs (208 atoms): 2,284 to 4,347 s each on 32 vCPUs (AMD EPYC, Intel Xeon)."]}